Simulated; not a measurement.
{"formula": "AgMn2InTe4", "space_group": "I-42m", "property": "infrared spectrum", "method": {"name": "r²SCAN+rVV10, from the harmonic vibrations at Γ and the Born charges, with those charges from Berry phases, and with the electronic permittivity in PBEsol+U (U = 3.9 eV on Mn)", "program": "dft", "known_error": "In our tests of r²SCAN on 200 measured infrared and Raman lines of 41 crystals, half of the frequencies were within 1.6% and nine in ten within 7%, soft ones worst, but no intensity was compared with a measurement; none of those tests was on a magnet."}, "notes": ["By symmetry, the optical modes are 2A1 + 2B1, seen in Raman spectra alone; 4B2 + 6E, seen in both Raman and infrared spectra; and A2, seen in neither.", "Only a few kinds of bond are examined in naming a mode's motion, so it may also stretch others.", "The lines are at their harmonic, transverse frequencies. Stability away from Γ wasn't calculated. Intensities are areas, averaged over directions and for a mole of the formula as it's written. A relative one has the largest as 100, and is null where symmetry forbids the line. Brackets give the direction of the field that is absorbed. Only the main shares of the kinetic energy are given.", "The values leave out spin–orbit coupling.", "The remaining notes are on the crystal's structure and ground state.", "Without a U, the gap in r²SCAN+rVV10 of a compound with moments on an open d shell can be several times too narrow.", "With spin–orbit coupling a gap in r²SCAN+rVV10 is usually too narrow, so it needn't be nearer the real one than the gap without.", "r²SCAN+rVV10 can choose the wrong magnetic order, or give one to a crystal that really has none."], "caution": "Some of these results are doubtful; see the notes after them.", "values": {"infrared_active_lines": 10, "strongest_line_cm-1": 195, "its_intensity_km_per_mol": 375, "total_intensity_km_per_mol": 904, "highest_polar_longitudinal_frequency_cm-1": 207, "lines": [{"frequency_cm-1": 35, "symmetry": "E (⊥ c)", "relative_intensity": 0, "raman_active": true, "kinetic_energy": "Te 51%, Ag 32%, Mn 16%"}, {"frequency_cm-1": 45, "symmetry": "B2 (∥ c)", "relative_intensity": 1, "raman_active": true, "kinetic_energy": "Ag 39%, Te 36%, In 25%"}, {"frequency_cm-1": 56, "symmetry": "E (⊥ c)", "relative_intensity": 0, "raman_active": true, "kinetic_energy": "Te 53%, In 28%"}, {"frequency_cm-1": 60, "symmetry": "B1", "relative_intensity": null, "raman_active": true, "kinetic_energy": "Te 59%, Mn 41%"}, {"frequency_cm-1": 120, "symmetry": "A1", "relative_intensity": null, "raman_active": true, "kinetic_energy": "Te 100%"}, {"frequency_cm-1": 120, "symmetry": "E (⊥ c)", "relative_intensity": 6, "raman_active": true, "kinetic_energy": "Ag 50%, Te 39%", "motion": "stretches Ag–Te"}, {"frequency_cm-1": 123, "symmetry": "A2", "relative_intensity": null, "raman_active": false, "kinetic_energy": "Te 100%"}, {"frequency_cm-1": 125, "symmetry": "B2 (∥ c)", "relative_intensity": 15, "raman_active": true, "kinetic_energy": "Ag 47%, Te 38%", "motion": "stretches Ag–Te"}, {"frequency_cm-1": 131, "symmetry": "A1", "relative_intensity": null, "raman_active": true, "kinetic_energy": "Te 100%"}, {"frequency_cm-1": 164, "symmetry": "E (⊥ c)", "relative_intensity": 53, "raman_active": true, "kinetic_energy": "In 55%, Te 43%"}, {"frequency_cm-1": 172, "symmetry": "B2 (∥ c)", "relative_intensity": 18, "raman_active": true, "kinetic_energy": "In 49%, Te 49%"}, {"frequency_cm-1": 187, "symmetry": "B2 (∥ c)", "relative_intensity": 47, "raman_active": true, "kinetic_energy": "Mn 83%, Te 17%", "motion": "stretches Mn–Te"}, {"frequency_cm-1": 188, "symmetry": "B1", "relative_intensity": null, "raman_active": true, "kinetic_energy": "Mn 59%, Te 41%", "motion": "stretches Mn–Te"}, {"frequency_cm-1": 189, "symmetry": "E (⊥ c)", "relative_intensity": 0, "raman_active": true, "kinetic_energy": "Mn 78%, Te 22%", "motion": "stretches Mn–Te"}, {"frequency_cm-1": 195, "symmetry": "E (⊥ c)", "relative_intensity": 100, "raman_active": true, "kinetic_energy": "Mn 68%, Te 32%", "motion": "stretches Mn–Te"}]}, "structure": {"cell": {"a": 6.384, "c": 12.572}, "sites": [["Ag", "2a", 0, 0, 0], ["Mn", "4d", 0, 0.5, 0.25], ["In", "2b", 0, 0, 0.5], ["Te", "8i", 0.2485, 0.2485, 0.1302]], "relaxed_in": "r²SCAN+rVV10", "starting_structure": "a calculated one from the Materials Project"}, "ground_state": {"method": "r²SCAN+rVV10", "program": "dft", "energy_above_hull_meV_per_atom": 14, "magnetic_order": "antiferromagnetic"}, "notes_on_the_results": {"notes": ["Those differ slightly, which adds to the error of any difference between the runs, and can by itself fail a check.", "HSE06 gave no electronic permittivity. The response to a field didn't converge with the k-points of our usual mesh, and no finer one was run. So PBEsol stood in for HSE06, with a U of 3.9 eV on Mn. In our tests PBEsol+U's value was 8 to 34% above HSE06's in seven magnets, and 81% in one with a narrow gap, so it doesn't compare well with another crystal's in HSE06.", "The Born charges, as means over directions and each element's atoms, are 1.04 for Ag, 1.80 for Mn, 2.79 for In and −1.86 for Te."]}, "run_times": {"this_property": ["r²SCAN+rVV10 finite-difference Γ-point phonons with their ground state (8 atoms, 75 k-points, spin-polarised): 2.1 min on 16 vCPUs (AMD EPYC).", "r²SCAN+rVV10 single point with Berry-phase polarisation (8 atoms, 5×5×5 k-mesh, spin-polarised): 28 s on 4 vCPUs (AMD EPYC).", "r²SCAN+rVV10 single point with Berry-phase polarisation, 10 runs (8 atoms, 5×5×5 k-mesh, spin-polarised): 15 to 23 s each on 16 vCPUs (AMD EPYC), summing to 3.3 min.", "HSE06 single point (8 atoms, 16 k-points, spin-polarised): 23 s on 16 vCPUs (AMD EPYC).", "HSE06 DFPT permittivity and Born charges with their ground state (8 atoms, 16 k-points, spin-polarised): 9.3 min on 32 vCPUs (AMD EPYC).", "PBEsol+U single point, 2 runs (8 atoms, spin-polarised): 9 s (32 k-points) and 20 s (147 k-points) on 4 vCPUs (AMD EPYC).", "PBEsol+U single point with band energies, 2 runs (8 atoms, 147 k-points, spin-polarised): 37 s (bands at 49 k-points) and 38 s (bands at 13 k-points) on 4 vCPUs (AMD EPYC).", "PBEsol+U DFPT permittivity and Born charges with their ground state (8 atoms, 16 k-points, spin-polarised): 93 s on 4 vCPUs (AMD EPYC).", "PBEsol+U DFPT permittivity and Born charges with their ground state (8 atoms, 5×5×5 k-mesh, further k-points of its own for the field's response, spin-polarised): 87 s on 16 vCPUs (AMD EPYC).", "Together these used 7.1 vCPU-hours."]}}